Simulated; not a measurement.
{"formula": "CaCuNiF6", "space_group": "P4_2nm", "property": "orbital make-up of the electronic states", "method": {"name": "r²SCAN+U (U = 3 eV on Cu and 2.4 eV on Ni), with Löwdin's projections of the states", "program": "our DFT code", "known_error": "In our tests on eleven compounds of Cr to Ni, VASP's U, which acts on other orbitals than our DFT code's, gave the d states 1 to 9 points more of the valence edge, in one made the lowest empty state another band's, and moved the d states' centre up by up to 0.4 eV and the anion's p down by up to 0.6 in the five where those were compared, while another choice of orbitals often changes a share by 10 to 60% of itself."}, "notes": ["Our DFT code projects the states on free atoms' orbitals, made orthogonal by Löwdin's method, and our own script averages over energy, so counts and shares are approximate.", "A shell's centre is the mean energy of the middle 80% of its filled states, over all its element's atoms, and its marks are the means around their 10% and 90% points. Its count includes its share of the bonds, so a formally empty shell has one too.", "What a shell has below the lowest energy that is counted, as in the 2s bands of N, O and F, is left out, so its count can be short.", "Energies are from the valence-band top, and states are counted down to −12 eV. A shell may have gaps between its marks, so its centre is a mean and needn't be a level. Weight in a distant band can pull a mark far out, and the centre too.", "The U lowers the filled states of the shell that it acts on and raises the empty ones, so these figures depend on its size.", "The shares of the highest filled and the lowest empty state are means over any states that are degenerate with them. Those within 0.3 eV can differ, since a flatter band nearby can outweigh that state.", "The rest of the states lies in shells that aren't named, such as most elements' outer s, or in no orbital, as between the atoms. Most metals' empty p shells aren't projected on, so their neighbours' counts and shares take in part of that weight.", "The empty d shell of Ca is projected on for the shares, and not for the counts.", "The d shell of Ca is wide enough to take in part of the neighbours' states, so its weight in the filled states can be too high.", "The remaining notes are on the crystal's structure and ground state.", "In our tests on five chlorides and bromides, the gap in r²SCAN with a U was up to 1.5 eV too narrow. We have tested no fluoride, whose gap may be several eV too narrow.", "r²SCAN+U can choose the wrong magnetic order, or give one to a crystal that really has none.", "Where Cu is beyond divalent, the gap and the moments can be false: r²SCAN with a U gave both to LaCuO₃, whose films are paramagnetic metals (Wang et al., arXiv:2504.07369, 2025)."], "caution": "The crystal's structure or ground state is in some doubt; see the notes after the results.", "values": {"filled_shells": {"Cu 3d": {"electrons_per_atom": 9.1, "centre_eV": -3.09, "lower_mark_eV": -5.2, "upper_mark_eV": -1.0}, "Ni 3d": {"electrons_per_atom": 8.1, "centre_eV": -1.85, "lower_mark_eV": -4.8, "upper_mark_eV": -0.5}, "F 2p": {"electrons_per_atom": 5.8, "centre_eV": -3.03, "lower_mark_eV": -4.8, "upper_mark_eV": -1.4}}, "shares_within_0.3_eV_of_the_valence_band_top_percent": {"Cu 3d": 44, "F 2p": 44, "Ni 3d": 10, "the rest": 2}, "shares_within_0.3_eV_of_the_conduction_band_bottom_percent": {"Cu 3d": 81, "F 2p": 15, "Ni 3d": 1, "the rest": 3}, "shares_of_the_highest_filled_state_percent": {"F 2p": 47, "Cu 3d": 36, "Ni 3d": 15, "the rest": 2}, "shares_of_the_lowest_empty_state_percent": {"Cu 3d": 83, "F 2p": 12, "Ca 3d": 1, "the rest": 4}}, "structure": {"cell": {"a": 4.807, "c": 9.785}, "sites": [["Ca", "2a", 0, 0, 0], ["Cu", "2a", 0, 0, 0.3307], ["Ni", "2a", 0, 0, 0.6674], ["F", "4c", 0.1801, 0.1801, 0.5053], ["F", "4c", 0.2153, 0.2153, 0.8207], ["F", "4c", 0.2099, 0.2099, 0.1772]], "relaxed_in": "r²SCAN+U (U = 3 eV on Cu and 2.4 eV on Ni)", "starting_structure": "a calculated one from the Alexandria database"}, "ground_state": {"method": "r²SCAN+U", "program": "our DFT code", "energy_above_hull_meV_per_atom": 71, "magnetic_order": "antiferromagnetic"}, "notes_on_the_results": {"notes": ["The remaining notes are on the crystal's structure and ground state.", "The electrons with a U may settle in several states, and this is the lowest that a search found in this cell."]}, "run_times": {"this_property": ["Our DFT code, r²SCAN+U single point with density of states, 2 runs (18 atoms, 75 k-points, 864-point k-mesh for the density of states, spin-polarised): 85 s to 1.7 min each on 16 vCPUs (AMD EPYC).", "Of these, the runs added for the analysis of the shells (methods run: r²SCAN+U) used 23 vCPU-minutes.", "Of these, the runs added for the analysis of the band edges (methods run: r²SCAN+U) used 28 vCPU-minutes.", "A calculation may also rest on runs that weren't added for it."]}}